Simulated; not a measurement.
{"formula": "AlP", "space_group": "F-43m", "property": "relaxed structure and ground state", "method": {"name": "r²SCAN", "program": "ABINIT 10.8.3", "in_general": "The crystal is relaxed with density functional theory in ABINIT, a plane-wave PAW code, using r²SCAN, a meta-GGA functional, with spin. DFT starts from a learned potential's guess (PET-MAD or PET-OMat) where that lies near the starting structure, and from the starting structure too where the guess goes far. A few collinear magnetic orders are tried wherever a moment survives, and the relaxation keeps the starting symmetry unless such an order lowers it. All this is at 0 K, for perfectly ordered crystals, without zero-point energy, spin–orbit coupling, a Hubbard U or long-range dispersion forces. ABINIT's PAW files are the JTH set, which was made with PBE."}, "structure": {"cell": {"a": 5.475}, "sites": [["Al", "4a", 0, 0, 0], ["P", "4c", 0.25, 0.25, 0.25]], "relaxed_in": "r²SCAN", "starting_structure": "a measured one from the Crystallography Open Database", "before_relaxation": {"space_group": "F-43m", "cell": {"a": 5.451}, "sites": [["Al", "4a", 0, 0, 0], ["P", "4c", 0.25, 0.25, 0.25]]}}, "values": {"volume_Å3_per_atom": 20.52, "density_g_per_cm3": 2.35, "formation_energy_eV_per_atom": -0.758, "band_gap_eV": 1.94, "least_direct_gap_eV": 3.89, "magnetic_order": "none"}, "measured": ["Measured at an unlisted temperature: a = 5.451 Å (Wyckoff, Crystal Structures, volume 1, 1963; COD 9008831). That cell is probably in the old kX units, and so may be 0.2% too short. The relaxed volume is 1.3% larger."], "notes_on_the_results": {"notes": ["Relaxed AlP: space group F-43m, 2 atoms in the primitive cell, 20.52 Å³ per atom, 2.35 g/cm³", "Neighbours: Al has 4 P at 2.37 Å [AlP₄ tetrahedron]. P has 4 Al at 2.37 Å. The shortest Al–Al distance is 3.87 Å.", "Formation energy: −0.758 eV per atom, from fcc Al (space group Fm-3m) and black P (space group Cmce; measured enthalpies start from red P or else from white P, which lies higher).", "Magnetism: no moments survive from a start with parallel spins.", "Band gap (r²SCAN): 1.94 eV, indirect, from Γ to X. The least direct gap is 3.89 eV, at Γ."]}, "run_times": {"this_calculation": ["The learned potential PET-MAD, first guess at the structure, which DFT may not use (2 atoms): 13 s on 4 vCPUs (AMD EPYC).", "ABINIT, r²SCAN single point, 2 runs (2 atoms): 23 s (8×8×8 k-mesh) and 30 s (5×5×5 k-mesh, spin-polarised, light settings) on 16 vCPUs (AMD EPYC).", "The learned potential PET-OMat, finite-difference Hessian to precondition DFT's relaxation (2 atoms): 9 s on 4 vCPUs (AMD EPYC).", "ABINIT, r²SCAN relaxation (2 atoms, 5×5×5 k-mesh, 1 step): 23 s on 16 vCPUs (AMD EPYC).", "ABINIT, r²SCAN single point with band energies (2 atoms, 6×6×6 k-mesh, bands at 117 k-points): 44 s on 16 vCPUs (AMD EPYC).", "Together these used 33 vCPU-minutes."]}}